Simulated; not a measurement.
{"formula": "Ni5Ge2", "space_group": "P6_3cm", "property": "orbital make-up of the electronic states", "method": {"name": "r²SCAN, with Löwdin's projections of the states", "program": "our DFT code", "known_error": "In our tests on 61 crystals, our DFT code and VASP agreed within 0.05 eV on a centre and 1 point on a share nine times in ten, but another choice of orbitals often changes a share by 10 to 60% of itself, and typically moves a centre by 0.1 eV, or by 0.3 for an early metal's d and 0.7 for a metal's p."}, "notes": ["Our DFT code projects the states on free atoms' orbitals, made orthogonal by Löwdin's method, and our own script averages over energy, so counts and shares are approximate.", "A shell's centre is the mean energy of the middle 80% of its filled states, over all its element's atoms, and its marks are the means around their 10% and 90% points. Its count includes its share of the bonds, so a formally empty shell has one too.", "Energies are from the Fermi level, and states are counted down to −12 eV, or −17 for Ge 4s and Ge 4p. A shell may have gaps between its marks, so its centre is a mean and needn't be a level. Weight in a distant band can pull a mark far out, and the centre too.", "Densities of states are of both spins, and are converged to about 5%, except beside narrow peaks and in dips. Those at the Fermi level are averaged over about 0.1 eV, so beside a steep edge they take in its tail.", "The rest of the states lies in shells that aren't named, such as most elements' outer s, or in no orbital, as between the atoms. Most metals' empty p shells aren't projected on, so their neighbours' counts and shares take in part of that weight."], "structure": {"cell": {"a": 6.738, "c": 12.265}, "sites": [["Ni", "2a", 0, 0, 0], ["Ni", "4b", "1/3", "2/3", 0.1438], ["Ni", "6c", 0.2741, 0, 0.173], ["Ni", "6c", 0.3081, 0, 0.3786], ["Ni", "6c", 0.3694, 0, 0.9769], ["Ni", "6c", 0.3724, 0, 0.7667], ["Ge", "2a", 0, 0, 0.2961], ["Ge", "4b", "1/3", "2/3", 0.3515], ["Ge", "6c", 0.3296, 0, 0.5717]], "relaxed_in": "r²SCAN", "starting_structure": "a calculated one from the Materials Project"}, "values": {"filled_shells": {"Ni 3d": {"electrons_per_atom": 8.9, "centre_eV": -1.97, "lower_mark_eV": -3.9, "upper_mark_eV": -0.6}, "Ge 4s": {"electrons_per_atom": 1.5, "centre_eV": -9.98, "lower_mark_eV": -11.6, "upper_mark_eV": -5.2}, "Ge 4p": {"electrons_per_atom": 3.2, "centre_eV": -4.64, "lower_mark_eV": -6.8, "upper_mark_eV": -1.9}}, "states_at_the_fermi_level_per_eV_per_atom": 0.59, "mean_states_per_eV_per_atom_in_ranges_from_the_fermi_level": {"−1.5 to 0 eV": 1.77, "−0.3 to 0 eV": 0.73, "0 to 0.3 eV": 0.59, "0 to 1.5 eV": 0.37}, "shares_at_the_fermi_level_percent": {"Ni 3d": 78, "Ge 4p": 14, "Ge 4s": 3, "the rest": 6}, "states_at_the_fermi_level_per_eV_per_atom_of_its_element": {"Ni 3d": 0.65, "Ge 4s": 0.053, "Ge 4p": 0.28}}, "ground_state": {"method": "r²SCAN", "program": "our DFT code", "energy_above_hull_meV_per_atom": 15, "magnetic_order": "none"}, "notes_on_the_results": {"notes": ["Within 1.5 eV of the Fermi level the density of states, per eV and atom and averaged over about 0.1 eV, is highest (2.67) at −1.10 eV. Within 1.5 eV of the Fermi level it is lowest (0.21) at +1.40 eV."]}, "run_times": {"this_property": ["Our DFT code, r²SCAN single point with density of states (42 atoms, 108 k-points, 726-point k-mesh for the density of states): 4.9 min on 16 vCPUs (AMD EPYC)."]}}